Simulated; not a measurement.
{"formula": "MgInAlO4", "space_group": "P4_122", "property": "lattice thermal conductivity", "of": {"temperature_K": 300}, "method": {"name": "the phonons' Boltzmann equation with three-phonon, four-phonon and isotope scattering, and wave-like tunnelling between branches, on forces from r²SCAN", "program": "The DFT code, phono3py 4.13 and FourPhonon 1.3, with our own scripts for the force constants", "known_error": "In our test of r²SCAN near 300 K on 44 crystals that are bonded in three dimensions, it lay typically 13% above single crystals' measured values and 50% above polycrystals', and one in ten was off by a factor of 2."}, "notes": ["The conductivity is a mean over directions, for the perfect lattice as it is at 0 K, whether or not that survives to this temperature.", "The force constants were fitted to the forces in 50 randomly displaced supercells, with Born charges found by perturbation theory with r²SCAN.", "The strongest bonds set the cubic forces' share, which says little of a loosely held atom.", "The carriers' medians are weighted by the heat that each mode carries, and that of the free path needn't be the product of the other two. These medians follow whichever modes still carry the heat, so more scattering can raise them.", "Branches are counted from the lowest at each wavevector.", "The phonons' mesh has 245 wavevectors, and a listed mode's share of the heat is that of all its equivalent wavevectors together. The modes nearest Γ also stand for the longer waves that the mesh misses, so their shares, and those of the lowest frequencies, depend on the mesh.", "Tunnelling between branches is in the conductivity, and is left out of the shares of the heat and of the medians.", "The crystal is taken as perfectly ordered, and any mixing of its elements on one kind of site, as in a solid solution, would usually lower the conductivity, and greatly if their masses differ widely.", "An element's sites are numbered in the order in which the structure lists them.", "Wavevectors q are in the reciprocal axes of the conventional cell.", "The remaining notes are on the crystal's structure and ground state.", "The gap in r²SCAN is typically 20 to 30% too narrow, by our tests."], "values": {"conductivity_W_per_m_K": 19, "conductivity_by_axis_W_per_m_K": {"a": 19, "b": 19, "c": 20}, "isotopically_pure_conductivity_W_per_m_K": 19, "conductivity_in_100_nm_grains_W_per_m_K": 9.2, "conductivity_by_axis_within_one_100_nm_grain_W_per_m_K": {"a": 9.0, "b": 9.0, "c": 9.6}, "frequency_below_which_heat_is_carried_in_100_nm_grains_cm-1": {"50%": 100, "90%": 266}, "percent_of_heat_by_the_lowest_three_branches_in_100_nm_grains": 59, "lattice_thermal_diffusivity_mm2_per_s": 6.9, "isochoric_heat_capacity_MJ_per_m3_K": 2.76, "heat_carriers": {"median_free_path_nm": 120, "median_speed_km_per_s": 4.1, "median_lifetime_ps": 26, "percent_of_heat_capacity_that_carries_half_the_heat": 0.63}, "frequency_below_which_heat_is_carried_cm-1": {"50%": 75, "90%": 195}, "percent_of_heat_by_frequency_cm-1": {"0 to 50": 23, "50 to 100": 48, "100 to 150": 16, "150 to 200": 3, "200 to 250": 3, "250 to 300": 4, "over 300": 3}, "percent_of_heat_by_branch": {"1": 21, "2": 33, "3": 23, "4": 4, "5": 2, "6": 1, "7 to 84": 15}, "modes_that_carry_the_most_heat": [{"branch": 2, "at": "q = (1/7, 0, 0)", "equivalent_wavevectors": 4, "frequency_cm-1": 38, "speed_km_per_s": 4.7, "lifetime_ps": 150, "percent_of_heat": 7.4}, {"branch": 3, "at": "q = (1/7, 0, 0)", "equivalent_wavevectors": 4, "frequency_cm-1": 62, "speed_km_per_s": 7.5, "lifetime_ps": 50, "percent_of_heat": 6.2}, {"branch": 3, "at": "q = (1/7, 0, 1/5)", "equivalent_wavevectors": 8, "frequency_cm-1": 88, "speed_km_per_s": 7.3, "lifetime_ps": 26, "percent_of_heat": 5.2}, {"branch": 2, "at": "q = (1/7, 0, 1/5)", "equivalent_wavevectors": 8, "frequency_cm-1": 44, "speed_km_per_s": 4.1, "lifetime_ps": 56, "percent_of_heat": 3.6}, {"branch": 1, "at": "q = (0, 0, 1/5)", "equivalent_wavevectors": 2, "frequency_cm-1": 38, "speed_km_per_s": 4.7, "lifetime_ps": 140, "percent_of_heat": 3.5}, {"branch": 2, "at": "q = (0, 0, 1/5)", "equivalent_wavevectors": 2, "frequency_cm-1": 38, "speed_km_per_s": 4.6, "lifetime_ps": 150, "percent_of_heat": 3.5}, {"branch": 2, "at": "q = (1/7, 1/7, 1/5)", "equivalent_wavevectors": 8, "frequency_cm-1": 65, "speed_km_per_s": 4.4, "lifetime_ps": 46, "percent_of_heat": 3.0}, {"branch": 2, "at": "q = (1/7, 1/7, 0)", "equivalent_wavevectors": 4, "frequency_cm-1": 53, "speed_km_per_s": 4.4, "lifetime_ps": 69, "percent_of_heat": 2.6}], "heat_capacity_weighted_anharmonic_linewidth_percent_of_frequency": 1.0, "cubic_forces_at_classical_thermal_displacements_percent_of_harmonic": 14, "four_phonon_percent_of_heat_carrying_phonons_scattering": 2, "tunnelling_percent_of_conductivity": 4}, "structure": {"cell": {"a": 6.01, "c": 8.382}, "sites": [["Mg", "4a", 0, 0.2541, 0], ["In", "4c", 0.2503, 0.2503, 0.375], ["Al", "4b", 0.5, 0.2535, 0], ["O", "8d", 0.039, 0.2668, 0.7528], ["O", "8d", 0.2671, 0.4764, 0.9782]], "relaxed_in": "r²SCAN", "starting_structure": "a calculated one from the Open Quantum Materials Database"}, "ground_state": {"method": "r²SCAN", "program": "dft", "energy_above_hull_meV_per_atom": 26, "magnetic_order": "none"}, "notes_on_the_results": {"notes": ["The conductivity would be 2% higher without four-phonon scattering, and unchanged in the relaxation-time approximation.", "Our own correction for the longest sound waves, which phono3py's mesh samples poorly, gives 17% of the conductivity.", "The grains' walls are taken to scatter every phonon. The conductivity in grains includes 0.68 W/(m K) of tunnelling, which was calculated again with the walls' scattering added to the modes' widths. The values by axis within one grain include tunnelling.", "Tunnelling isn't calculated again for the mean values without four-phonon scattering and with one isotope of each element, but is held at 0.67 W/(m K).", "By the fitted force constants, the lowest optical mode at Γ is 120 cm⁻¹, moving the atoms mostly perpendicular to c, with 80% of its kinetic energy on In and 13% on O; and the lowest mode of the waves that double the cell, at X, is 78 cm⁻¹, moving the atoms mostly perpendicular to c, with 63% of its kinetic energy on In, 22% on O (13% on O2) and 12% on Al. A mode can be low because its atoms are heavy, so these shares needn't show which atom is held most loosely.", "A separate calculation of its harmonic spectrum, by frozen waves, found no imaginary mode at its own wavevectors."]}, "run_times": {"this_property": ["Drawing of randomly displaced supercells: 3 s on 4 vCPUs (Intel Xeon).", "r²SCAN single point, 54 runs: from 8 s (112 atoms, 2 k-points) to 21 s (140 atoms, 4 k-points) on 16 vCPUs (AMD EPYC), summing to 12 min.", "r²SCAN DFPT permittivity and Born charges with their ground state (28 atoms, 36 k-points, further k-points of its own for the field's response): 23 s on 16 vCPUs (AMD EPYC).", "phono3py and FourPhonon, phonon Boltzmann transport with three-phonon scattering and randomly sampled four-phonon processes, after a fit of force constants to given forces (28 atoms, 245 three-phonon q-points): 9.2 min on 16 vCPUs (AMD EPYC).", "Together these used 5.7 vCPU-hours."]}}